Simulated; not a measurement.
{"formula": "PtB", "space_group": "P-3m1", "property": "electric field gradients and quadrupole couplings", "method": {"name": "r²SCAN", "program": "dft", "known_error": "In our tests on 74 crystals, 83 quadrupole couplings of various elements lay typically 10% from the measured ones, and within 25% four times in five, though small ones can be far off."}, "notes": ["The gradients are for atoms at rest. Vzz is the tensor's principal value of largest size. A coupling is the size of eQVzz/h, for the isotope's tabulated quadrupole moment Q (Stone, IAEA, INDC(NDS)-0833, 2021).", "Spin–orbit coupling is left out, which can move the gradients at and beside Pt. In our tests it moved some heavy elements' by next to nothing, and Bi's in Bi₂Se₃ by over half."], "structure": {"cell": {"a": 3.089, "c": 5.619}, "sites": [["Pt", "2d", "1/3", "2/3", 0.2072], ["B", "2d", "1/3", "2/3", 0.5874]], "relaxed_in": "r²SCAN", "starting_structure": "a calculated one from the Open Quantum Materials Database"}, "values": {"sites": {"Pt": {"Vzz_1e21_V_per_m2": null}, "B": {"Vzz_1e21_V_per_m2": -0.58, "asymmetry": 0.0, "Vzz_axis": "along c (towards a neighbouring Pt)", "isotope": "11B", "quadrupole_coupling_size_MHz": 0.565, "highest_NQR_line_MHz": 0.283}}}, "ground_state": {"method": "r²SCAN", "program": "dft", "energy_above_hull_meV_per_atom": 9, "magnetic_order": "none"}, "notes_on_the_results": {"notes": ["In 10²¹ V/m², Vzz comes out as −32.5 (asymmetry 0.00) at Pt. That isn't given as a value, since this run lacks the harder PAW data that we use for that element.", "By Löwdin's projections, B's p orbital along the axis of Vzz holds 0.94 electrons, and the two across it 0.78 each on average. These counts move charge from anions to cations, so they compare only between sites with like neighbours, and to about 0.03 electron. In our tests an imbalance of under 0.2 electron followed the gradient poorly."]}, "run_times": {"this_property": ["r²SCAN single point with electric field gradients, 2 runs (4 atoms): 5 s (10,125 k-points) and 12 s (25,920 k-points) on 16 vCPUs (AMD EPYC).", "r²SCAN single point (4 atoms, 5,292 k-points): 10 s on 4 vCPUs (AMD EPYC).", "Together these used 5.2 vCPU-minutes."]}}